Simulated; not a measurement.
{"formula": "La2Ir5Ge3", "space_group": "Ibam", "property": "orbital make-up of the electronic states", "method": {"name": "r²SCAN, with Löwdin's projections of the states", "program": "our DFT code", "known_error": "In our tests on 61 crystals, our DFT code and VASP agreed within 0.05 eV on a centre and 1 point on a share nine times in ten, but another choice of orbitals often changes a share by 10 to 60% of itself, and typically moves a centre by 0.1 eV, or by 0.3 for an early metal's d and 0.7 for a metal's p."}, "notes": ["Our DFT code projects the states on free atoms' orbitals, made orthogonal by Löwdin's method, and our own script averages over energy, so counts and shares are approximate.", "A shell's centre is the mean energy of the middle 80% of its filled states, over all its element's atoms, and its marks are the means around their 10% and 90% points. Its count includes its share of the bonds, so a formally empty shell has one too.", "Energies are from the Fermi level, and states are counted down to −12 eV, or −17 for La 5d, Ge 4s and Ge 4p. A shell may have gaps between its marks, so its centre is a mean and needn't be a level. Weight in a distant band can pull a mark far out, and the centre too.", "Densities of states are of both spins, and are converged to about 5%, except beside narrow peaks and in dips. Those at the Fermi level are averaged over about 0.1 eV, so beside a steep edge they take in its tail.", "The rest of the states lies in shells that aren't named, such as most elements' outer s, or in no orbital, as between the atoms. Most metals' empty p shells aren't projected on, so their neighbours' counts and shares take in part of that weight.", "The d shell of La is wide enough to take in part of the neighbours' states, so its weight in the filled states and at the Fermi level can be too high.", "The f shell of La is empty in the free atom, so its count is mixed in from other states, and its weight in the filled states and at the Fermi level depends much on the projection.", "These states are calculated without spin–orbit coupling, which would split Ir 5d."], "values": {"filled_shells": {"La 5d": {"electrons_per_atom": 2.1, "centre_eV": -3.03, "lower_mark_eV": -7.7, "upper_mark_eV": -0.5}, "La 4f": {"electrons_per_atom": 0.2, "centre_eV": -2.07, "lower_mark_eV": -5.0, "upper_mark_eV": -0.3}, "Ir 5d": {"electrons_per_atom": 8.0, "centre_eV": -2.96, "lower_mark_eV": -5.1, "upper_mark_eV": -1.0}, "Ge 4s": {"electrons_per_atom": 1.4, "centre_eV": -9.58, "lower_mark_eV": -10.9, "upper_mark_eV": -4.1}, "Ge 4p": {"electrons_per_atom": 2.7, "centre_eV": -4.13, "lower_mark_eV": -6.8, "upper_mark_eV": -1.2}}, "states_at_the_fermi_level_per_eV_per_atom": 0.56, "mean_states_per_eV_per_atom_in_ranges_from_the_fermi_level": {"−1.5 to 0 eV": 0.71, "−0.3 to 0 eV": 0.54, "0 to 0.3 eV": 0.75, "0 to 1.5 eV": 0.54}, "shares_at_the_fermi_level_percent": {"Ir 5d": 48, "La 5d": 21, "Ge 4p": 15, "La 4f": 3, "Ge 4s": 3, "the rest": 10}, "states_at_the_fermi_level_per_eV_per_atom_of_its_element": {"La 5d": 0.58, "La 4f": 0.087, "Ir 5d": 0.54, "Ge 4s": 0.054, "Ge 4p": 0.28}}, "structure": {"cell": {"a": 9.902, "b": 12.89, "c": 5.877}, "sites": [["La", "8j", 0.2341, 0.3647, 0], ["Ir", "4a", 0, 0, 0.25], ["Ir", "8g", 0, 0.2207, 0.25], ["Ir", "8j", 0.1135, 0.6279, 0], ["Ge", "4b", 0.5, 0, 0.25], ["Ge", "8j", 0.1415, 0.1086, 0]], "relaxed_in": "r²SCAN", "starting_structure": "a calculated one from the Alexandria database"}, "ground_state": {"method": "r²SCAN", "program": "our DFT code", "energy_above_hull_meV_per_atom": 51, "magnetic_order": "none"}, "notes_on_the_results": {"notes": ["Within 1.5 eV of the Fermi level the density of states, per eV and atom and averaged over about 0.1 eV, is highest (1.00) at the lower end of that range. Within 1.5 eV of the Fermi level it is lowest (0.37) at +0.65 eV."]}, "run_times": {"this_property": ["Our DFT code, r²SCAN single point with density of states (20 atoms, 7×7×7 k-mesh, 13×13×13 k-mesh for the density of states): 3.9 min on 16 vCPUs (Intel Xeon)."]}}